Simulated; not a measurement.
{"formula": "Sr3Fe3NbSi2O14", "space_group": "P321", "property": "Raman spectrum", "method": {"name": "harmonic modes at Γ, from force constants by displacements in r²SCAN+U, and Born charges and Raman tensors by perturbation theory in PBEsol, with Placzek's formula for a powder's areas at 532 nm and 300 K, off resonance", "program": "The DFT code, with our own scripts for the modes, their symmetries and their areas", "known_error": "In our tests on 11 magnets with a gap, ten of them with a U, half of 62 measured Raman lines were met within 1.2%, and nine in ten within 3.8%."}, "notes": ["Strongest means of largest area. Widths aren't calculated, and a narrow line may stand taller.", "At third order the DFT code takes a magnet only in a GGA without a U, whose gap is usually far too narrow, and the response may then be several times too large. So the lines' areas, the permittivity and any longitudinal frequency are unsettled, and nothing that rests on them counts as a value.", "Only a few kinds of bond are examined in naming a mode's motion, so it may also stretch others.", "The magnetic order has less symmetry than the atoms, and the modes are averaged over its domains, so any splitting that it causes is left out.", "Scattering by magnons is left out.", "The remaining notes are on the crystal's structure and ground state.", "In our tests on oxides, the gap in r²SCAN with a U missed measured ones by 0.5 eV on average, and was about as often too wide as too narrow.", "r²SCAN+U can choose the wrong magnetic order, or give one to a crystal that really has none."], "caution": "Some of these results are doubtful; see the notes after them.", "structure": {"cell": {"a": 8.321, "c": 5.141}, "sites": [["Sr", "3e", 0.4302, 0, 0], ["Fe", "3f", 0.7519, 0, 0.5], ["Nb", "1a", 0, 0, 0], ["Si", "2d", "1/3", "2/3", 0.4605], ["O", "2d", "1/3", "2/3", 0.7718], ["O", "6g", 0.0842, 0.2188, 0.7689], ["O", "6g", 0.1669, 0.6923, 0.3289]], "relaxed_in": "r²SCAN+U (U = 2.5 eV on Fe)", "starting_structure": "a calculated one from the Materials Cloud three-dimensional crystals database, as copied in the data set Massive Atomic Diversity"}, "values": {"lines_allowed_by_symmetry": 32, "strongest_line_cm-1": null, "strongest_line_percent_of_area": null, "strongest_line_efficiency_1e-9_per_cm_per_sr": null, "total_efficiency_1e-9_per_cm_per_sr": null, "lines": [{"frequency_cm-1": 85, "symmetry": "E", "area_percent_of_strongest": null, "kinetic_energy_and_motion": "Sr 52%, O 26%, Fe 18%"}, {"frequency_cm-1": 95, "symmetry": "E", "area_percent_of_strongest": null, "kinetic_energy_and_motion": "Sr 34%, Fe 29%, O 23%"}, {"frequency_cm-1": 115, "symmetry": "E", "area_percent_of_strongest": null, "kinetic_energy_and_motion": "Sr 64%, O 19%"}, {"frequency_cm-1": 123, "symmetry": "A1", "area_percent_of_strongest": null, "kinetic_energy_and_motion": "Sr 74%"}, {"frequency_cm-1": 136, "symmetry": "E", "area_percent_of_strongest": null, "kinetic_energy_and_motion": "O 33%, Sr 25%, Fe 24%"}, {"frequency_cm-1": 151, "symmetry": "E", "area_percent_of_strongest": null, "kinetic_energy_and_motion": "Sr 43%, O 41%"}, {"frequency_cm-1": 181, "symmetry": "A1", "area_percent_of_strongest": null, "kinetic_energy_and_motion": "O 50%, Fe 23%, Sr 21%"}, {"frequency_cm-1": 181, "symmetry": "E", "area_percent_of_strongest": null, "kinetic_energy_and_motion": "O 65%"}, {"frequency_cm-1": 190, "symmetry": "E", "area_percent_of_strongest": null, "kinetic_energy_and_motion": "O 52%, Sr 27%"}, {"frequency_cm-1": 191, "symmetry": "A1", "area_percent_of_strongest": null, "kinetic_energy_and_motion": "O 73%, Si 15%"}, {"frequency_cm-1": 231, "symmetry": "A1", "area_percent_of_strongest": null, "kinetic_energy_and_motion": "O 85%"}, {"frequency_cm-1": 233, "symmetry": "E", "area_percent_of_strongest": null, "kinetic_energy_and_motion": "Fe 64%, O 31%"}, {"frequency_cm-1": 252, "symmetry": "E", "area_percent_of_strongest": null, "kinetic_energy_and_motion": "O 75%, Fe 24%"}, {"frequency_cm-1": 281, "symmetry": "E", "area_percent_of_strongest": null, "kinetic_energy_and_motion": "O 75%, Nb 16%"}, {"frequency_cm-1": 300, "symmetry": "E", "area_percent_of_strongest": null, "kinetic_energy_and_motion": "O 75%, Fe 15%"}, {"frequency_cm-1": 324, "symmetry": "E", "area_percent_of_strongest": null, "kinetic_energy_and_motion": "O 81%"}, {"frequency_cm-1": 344, "symmetry": "A1", "area_percent_of_strongest": null, "kinetic_energy_and_motion": "O 53%, Fe 43%"}, {"frequency_cm-1": 423, "symmetry": "E", "area_percent_of_strongest": null, "kinetic_energy_and_motion": "O 85%; bends SiO₄ groups"}, {"frequency_cm-1": 439, "symmetry": "E", "area_percent_of_strongest": null, "kinetic_energy_and_motion": "O 91%; bends SiO₄ groups"}, {"frequency_cm-1": 470, "symmetry": "E", "area_percent_of_strongest": null, "kinetic_energy_and_motion": "O 89%"}, {"frequency_cm-1": 506, "symmetry": "E", "area_percent_of_strongest": null, "kinetic_energy_and_motion": "O 77%"}, {"frequency_cm-1": 536, "symmetry": "E", "area_percent_of_strongest": null, "kinetic_energy_and_motion": "O 59%, Si 29%; bends SiO₄ groups"}, {"frequency_cm-1": 551, "symmetry": "A1", "area_percent_of_strongest": null, "kinetic_energy_and_motion": "O 96%"}, {"frequency_cm-1": 579, "symmetry": "E", "area_percent_of_strongest": null, "kinetic_energy_and_motion": "O 77%"}, {"frequency_cm-1": 592, "symmetry": "A1", "area_percent_of_strongest": null, "kinetic_energy_and_motion": "O 80%, Si 17%; bends SiO₄ groups"}, {"frequency_cm-1": 609, "symmetry": "E", "area_percent_of_strongest": null, "kinetic_energy_and_motion": "O 82%; stretches Fe–O"}, {"frequency_cm-1": 641, "symmetry": "E", "area_percent_of_strongest": null, "kinetic_energy_and_motion": "O 88%; stretches Fe–O"}, {"frequency_cm-1": 768, "symmetry": "A1", "area_percent_of_strongest": null, "kinetic_energy_and_motion": "O 98%; stretches Nb–O and Fe–O"}, {"frequency_cm-1": 845, "symmetry": "E", "area_percent_of_strongest": null, "kinetic_energy_and_motion": "O 62%, Si 38%; stretches Si–O antisymmetrically"}, {"frequency_cm-1": 878, "symmetry": "A1", "area_percent_of_strongest": null, "kinetic_energy_and_motion": "O 98%; stretches Si–O symmetrically"}, {"frequency_cm-1": 902, "symmetry": "E", "area_percent_of_strongest": null, "kinetic_energy_and_motion": "O 65%, Si 34%; stretches Si–O antisymmetrically"}, {"frequency_cm-1": 986, "symmetry": "A1", "area_percent_of_strongest": null, "kinetic_energy_and_motion": "O 56%, Si 44%; stretches Si–O antisymmetrically"}], "optical_modes_by_where_symmetry_allows_them": {"Raman": "10A1", "infrared": "12A2", "Raman and infrared": "22E"}, "mean_electronic_permittivity_in_PBEsol": null}, "ground_state": {"method": "r²SCAN+U", "program": "dft", "energy_above_hull_meV_per_atom": 13, "magnetic_order": "ferrimagnetic", "kind_of_order_is_decided_in_this_method": false}, "notes_on_the_results": {"notes": ["By the unsettled areas, the line of largest area, at 181 cm⁻¹ and of symmetry A1, has an efficiency of 194 × 10⁻⁹ per cm and steradian, and 13% of the area of all the transverse lines. Together, they have 1491 × 10⁻⁹ per cm and steradian.", "The line at 768 cm⁻¹ is 84% as strong as the strongest, so a small error could make them change places.", "In the vibration at 181 cm⁻¹, with the largest move of an atom taken as 0.1 Å, the first-order changes of length include −0.05 to +0.06 Å for Sr–O (2.50 to 2.93 Å long, and changing most at 2.50).", "For the three strongest lines by the unsettled areas, the sites with at least 15% of the kinetic energy are: O2 (32%), Fe (23%) and Sr (21%) in the A1 line at 181 cm⁻¹; O2 (98%) in the A1 line at 768 cm⁻¹; O3 (58%), O1 (16%) and O2 (16%) in the E line at 439 cm⁻¹. An element's sites are numbered in the structure's order.", "With a least direct gap of only 1.27 eV in PBEsol, the Raman strengths are rough, and in our test a gap of 1.2 eV gave ZnO the wrong strongest line. They grow fast as a gap narrows, so any error in the gap shows in them, and a laser of 2.33 eV that is near the real gap, or above it, gives other strengths, by resonance.", "Polar modes are given at their transverse frequencies, with only the Raman area that is scattered within about 15 cm⁻¹ of those. Their longitudinal and oblique waves scatter at other frequencies, up to 1001 cm⁻¹, and are left out of the lines, the total and the shares.", "A separate calculation of its harmonic spectrum, by frozen waves, found no imaginary mode at its own wavevectors.", "The remaining notes are on the crystal's structure and ground state.", "The magnetic order is undecided, since most of the net moment is that of Fe spins, alone or in chains or layers, on which the other spins' couplings largely cancel, and no order was obtained that differs only in that these alternate.", "A non-collinear magnetic order, of which none was calculated, is likely to be lower.", "In its magnetic order, a distortion shifts atoms by up to 0.02 Å, which is averaged out in the structure that is given."]}, "run_times": {"this_property": ["r²SCAN+U finite-difference Γ-point phonons with their ground state (23 atoms, 32 k-points, spin-polarised): 26 min on 16 vCPUs (AMD EPYC).", "PBEsol single point, 2 runs (23 atoms, 32 k-points, spin-polarised): 28 to 31 s each on 4 vCPUs (AMD EPYC).", "PBEsol single point (23 atoms, 120 k-points, spin-polarised): 22 s on 16 vCPUs (AMD EPYC).", "PBEsol DFPT Raman tensors and χ⁽²⁾ with their ground state (23 atoms, 45 k-points, 96-point k-mesh for the field's response in a reduced basis, spin-polarised): 32 min on 16 vCPUs (AMD EPYC).", "PBEsol DFPT permittivity and Born charges with their ground state (23 atoms, 32 k-points, further k-points of its own for the field's response, spin-polarised): 70 s on 16 vCPUs (AMD EPYC).", "PBEsol single point with band energies, 3 runs (23 atoms, 120 k-points, spin-polarised): from 31 s (bands at 33 k-points) to 46 s (bands at 90 k-points) on 16 vCPUs (AMD EPYC), summing to 1.9 min.", "Together these used 16 vCPU-hours."]}}